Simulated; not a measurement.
{"formula": "C12H23BrO3", "space_group": "P-1", "property": "band gap", "method": {"name": "HSE06, without phonons or spin–orbit coupling, but for the values that name the coupling", "program": "dft", "known_error": "In our tests on crystals of molecules or rare-gas atoms, HSE06's gap was 2 to 4.6 eV narrower than our G₀W₀'s and 3.8 narrower than one measured band gap, though 0.3 above one edge of absorption."}, "notes": ["Coordinates of k are in the reciprocal axes of the conventional cell."], "structure": {"cell": {"a": 5.154, "b": 8.152, "c": 16.453, "alpha": 87.32, "beta": 84.3, "gamma": 73.34}, "sites": [["C", "2i", 0.015, 0.4286, 0.3682], ["C", "2i", 0.0462, 0.444, 0.7029], ["C", "2i", 0.0424, 0.7351, 0.0772], ["C", "2i", 0.0481, 0.0545, 0.8023], ["C", "2i", 0.0572, 0.2452, 0.3448], ["C", "2i", 0.0786, 0.4071, 0.8888], ["C", "2i", 0.0949, 0.259, 0.6783], ["C", "2i", 0.102, 0.4486, 0.1602], ["C", "2i", 0.0901, 0.1183, 0.4163], ["C", "2i", 0.1581, 0.8245, 0.1387], ["C", "2i", 0.2344, 0.121, 0.739], ["C", "2i", 0.3703, 0.358, 0.1143], ["H", "2i", -0.0121, 0.3548, 0.1767], ["H", "2i", 0.0826, 0.8431, 0.5376], ["H", "2i", 0.0722, 0.0074, 0.2304], ["H", "2i", 0.1009, 0.7579, 0.3336], ["H", "2i", 0.1248, 0.7549, 0.6847], ["H", "2i", 0.1008, -0.0093, 0.3962], ["H", "2i", 0.1358, 0.4644, 0.9406], ["H", "2i", 0.1429, 0.5334, 0.5817], ["H", "2i", 0.1745, 0.9538, 0.8395], ["H", "2i", 0.2124, 0.6812, 0.0316], ["H", "2i", 0.2197, 0.2426, 0.6197], ["H", "2i", 0.2358, 0.4581, 0.7233], ["H", "2i", 0.2088, 1.0002, 0.0553], ["H", "2i", 0.2299, 0.2087, 0.2985], ["H", "2i", 0.2682, 0.351, 0.8513], ["H", "2i", 0.275, 0.1093, 0.4455], ["H", "2i", 0.2992, 0.7262, 0.1727], ["H", "2i", 0.3359, 0.1251, 0.9383], ["H", "2i", 0.3373, 0.3039, 0.0581], ["H", "2i", 0.3521, 0.0093, 0.7036], ["H", "2i", 0.3859, 0.1624, 0.7683], ["H", "2i", 0.4829, 0.2535, 0.1521], ["H", "2i", 0.4939, 0.4458, 0.0995], ["O", "2i", 0.1532, 0.1417, 0.9666], ["O", "2i", 0.1675, 0.5098, 0.2335], ["O", "2i", 0.3183, 0.9227, 0.0943], ["Br", "2i", 0.3419, 0.4472, 0.4182]], "relaxed_in": "r²SCAN+rVV10", "starting_structure": "a measured one from the Crystallography Open Database"}, "values": {"band_gap_eV": 5.7, "gap_type": "direct", "valence_top_at": "zone-boundary point k = (0.5, 0, 0)", "conduction_bottom_at": "zone-boundary point k = (0.5, 0, 0)", "least_direct_gap_eV": 5.7, "band_gap_with_spin_orbit_eV": 5.7}, "ground_state": {"method": "r²SCAN+rVV10", "program": "dft", "energy_above_hull_meV_per_atom": 125, "band_gap_eV": 4.55, "magnetic_order": "none"}, "notes_on_the_results": {"notes": ["The conduction bands are as low at the zone-boundary point k = (0.5, 0.5, 0), to within 0.01 eV.", "Spin–orbit coupling doesn't change the gap in r²SCAN on this structure, and so is taken not to change HSE06's."]}, "run_times": {"this_property": ["HSE06 single point with band energies (78 atoms, 12 k-points, bands at 7 k-points): 37 s on 32 vCPUs (Intel Xeon).", "r²SCAN single point, 2 runs (78 atoms): 21 s (18 k-points) and 24 s (70 k-points) on 16 vCPUs (Intel Xeon).", "r²SCAN single point with band energies, 2 runs (78 atoms, 18 k-points): 20 s (bands at 59 k-points) and 31 s (bands at 44 k-points) on 16 vCPUs.", "r²SCAN+SOC single point with band energies (78 atoms, 18 k-points, with a search for the band edges over many further k-points): 20 s on 16 vCPUs (AMD EPYC).", "Together these used 51 vCPU-minutes.", "Of these, the runs added for a study of the band edges with spin–orbit coupling (methods run: r²SCAN, r²SCAN+SOC) used 31 vCPU-minutes.", "A calculation may also rest on runs that weren't added for it."]}}